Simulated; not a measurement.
{"formula": "Zr4O5N2", "space_group": "P1", "property": "band gap under pressure", "method": {"name": "r²SCAN, from cells of slightly less and more volume with the shape and atoms relaxed, at 0 K", "program": "dft", "known_error": "In our tests of r²SCAN on nine mostly stiff crystals without moments, the gap's dE/d ln V was on average 1.0 eV from the measured one and its dE/dP 7 meV per GPa, though a soft crystal's error per GPa can be many times that."}, "notes": ["The remaining notes are on the crystal's structure and ground state.", "The gap in r²SCAN is typically 20 to 30% too narrow, by our tests."], "caution": "Some of these results are doubtful; see the notes after them.", "structure": {"cell": {"a": 8.804, "b": 8.804, "c": 8.815, "alpha": 109.39, "beta": 109.39, "gamma": 109.56}, "sites": [["Zr", "1a", 0, 0, 0], ["Zr", "1a", 0.0015, 0.7685, 0.2519], ["Zr", "1a", 0.0281, 0.4878, 0.5382], ["Zr", "1a", 0.0568, 0.2993, 0.833], ["Zr", "1a", 0.2488, 0.252, 0.5391], ["Zr", "1a", 0.273, 0.5584, 0.3076], ["Zr", "1a", 0.288, 0.7914, 0.0393], ["Zr", "1a", 0.2989, 0.0612, 0.8347], ["Zr", "1a", 0.4873, 0.0309, 0.5381], ["Zr", "1a", 0.503, 0.788, 0.7694], ["Zr", "1a", 0.5379, 0.5461, 0.0834], ["Zr", "1a", 0.5554, 0.2745, 0.3045], ["Zr", "1a", 0.7394, 0.7427, 0.5331], ["Zr", "1a", 0.7599, 0.9974, 0.2457], ["Zr", "1a", 0.7865, 0.5085, 0.7643], ["Zr", "1a", 0.7923, 0.2803, 0.0394], ["O", "1a", 0.0018, 0.0041, 0.7553], ["O", "1a", 0.0117, 0.7609, 0.0137], ["O", "1a", 0.0175, 0.5569, 0.3073], ["O", "1a", 0.0358, 0.0388, 0.268], ["O", "1a", 0.0531, 0.5257, 0.801], ["O", "1a", 0.2237, 0.9879, 0.5374], ["O", "1a", 0.2444, 0.7843, 0.7572], ["O", "1a", 0.2617, 0.7941, 0.2789], ["O", "1a", 0.2911, 0.5468, 0.068], ["O", "1a", 0.3023, 0.3037, 0.8093], ["O", "1a", 0.4898, 0.4929, 0.3008], ["O", "1a", 0.5225, 0.0547, 0.8013], ["O", "1a", 0.55, 0.2985, 0.0689], ["O", "1a", 0.5597, 0.0277, 0.3173], ["O", "1a", 0.7324, 0.7338, 0.7791], ["O", "1a", 0.748, 0.5191, 0.0041], ["O", "1a", 0.7624, 0.018, 0.0095], ["O", "1a", 0.7844, 0.2536, 0.7666], ["O", "1a", 0.7914, 0.261, 0.2778], ["O", "1a", 0.9879, 0.2282, 0.5414], ["N", "1a", 0.0494, 0.2828, 0.0686], ["N", "1a", 0.28, 0.4998, 0.5374], ["N", "1a", 0.2821, 0.049, 0.0668], ["N", "1a", 0.4986, 0.2853, 0.5411], ["N", "1a", 0.5146, 0.7539, 0.0061], ["N", "1a", 0.5351, 0.81, 0.5394], ["N", "1a", 0.7858, 0.7855, 0.32], ["N", "1a", 0.8061, 0.535, 0.5391]], "relaxed_in": "r²SCAN", "starting_structure": "a calculated one from the Materials Project"}, "values": {"gap_slope_with_pressure_meV_per_GPa": -2.6, "gap_slope_with_log_volume_eV": 0.58, "least_direct_gap_slope_with_log_volume_eV": -0.02, "hydrostatic_bulk_modulus_GPa": 224}, "ground_state": {"method": "r²SCAN", "program": "dft", "energy_above_hull_meV_per_atom": 16, "band_gap_eV": 2.55, "magnetic_order": "none"}, "notes_on_the_results": {"notes": ["With 2% less and more volume (steps of 0.02 in ln V), and the shape and atoms relaxed, the pressure changes by +4.69 and −4.26 GPa, which is a bulk modulus of 224 GPa. Each 1% of volume changes a by 0.32%, b by 0.32% and c by 0.34%, and the angles too.", "The r²SCAN gap changes by −11 meV when squeezed and by +12 meV when stretched, so dE/d ln V is 0.58 eV and dE/dP is −2.6 meV per GPa.", "The least direct gap changes by +1 meV when squeezed and by 0 meV when stretched, so its dE/d ln V is −0.02 eV and its dE/dP is 0.1 meV per GPa.", "A slope of under 1 eV in the volume is within the method's error, so even its sign is unsure.", "The remaining notes are on the crystal's structure and ground state.", "Another structure of this formula, one from the Materials Project in space group I4cm, lies 15 meV per atom below the crystal."]}, "run_times": {"this_property": ["r²SCAN relaxation in a fixed cell, 9 runs (44 atoms, 96 k-points): from 82 s to 7.2 min (both of those: 5 steps) on 16 vCPUs, summing to 34 min.", "r²SCAN single point with band energies, 3 runs (44 atoms, 3×3×3 k-mesh, bands at 53 k-points): 45 to 72 s each on 16 vCPUs (Intel Xeon), summing to 2.8 min.", "Together these used 9.8 vCPU-hours."]}}